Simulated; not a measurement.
{"material": "amorphous Zr₇₅N₂₅", "family": "amorphous metals", "design": {"base": "Zr", "second": "N", "second_percent": 25, "third": null, "third_percent": 0, "fourth": null, "fourth_percent": 0}, "nominal_atomic_percent": {"N": 25.0, "Zr": 75.0}, "method": "One cell of this glass, which learned potentials quenched from the melt and DFT then relaxed. One cell's values scatter about the glass's. Where there is nitrogen, springs keep its atoms from pairing while a cell is hot, so a real melt might lose that nitrogen as gas. So fast a quench leaves more disorder than a real glass has, and the composition may really crystallise or unmix. VASP then calculated the cells in r²SCAN at one k-point, without spin. A cell counts as relaxed if no force is over 0.15 eV/Å. For the moduli, our DFT code relaxed the atoms of this cell further, to a tolerance of 0.01 eV/Å, in r²SCAN at one k-point, at VASP's volume and with spin treated as in VASP. No atom moved by more than 0.15 Å. Our DFT code then relaxed the atoms again under each of six strains, at ±1%. A cell gives no moduli if an atom then moves by over 0.15 Å. One k-point is coarse for a metal, so a finer mesh could move the moduli either way. The moduli are Voigt's averages, an upper bound. Neighbours are counted within the mean of their solid-angle shells (but within 0.4 Å of the sum of their covalent radii for a pair with N), and their means are over the atoms. The mean bond length averages each kind of bond's median. The formation energy is from the elements' crystals and molecules, whose runs had their own cutoff and k-meshes, with no correction.", "check_against_measurements": {"summary": "Against measurements on amorphous metals, this method's mean error, and its root-mean-square error in a change, were: density 3% high and 9% (31 cases); Young's modulus 9% low and 17% (58 cases, and 2 with no value). Over amorphous materials of all sorts, they were 1% high and 2% for 50 bond lengths, and 1% high and 13% for 53 coordination numbers. No formation energy or thermal conductivity was compared. Magnetisations were compared almost only for alloys rich in Fe, Co and Ni. The spins start parallel, so a dilute alloy can keep a moment here and really be no ferromagnet, as Co₄₅Y₅₅ did, with 0.12 T. Moduli for which DFT relaxed the atoms under strain, as here, weren't compared with measurements. In those that were, a learned potential proposed how the atoms shift, which relaxes them less fully, and so gives stiffer values. So this record's method is probably further below measured moduli, on average, than that comparison shows.", "properties": {"density": {"bar": "missed, with an error in a change of 9%, against a bar of 5.5% and 80% for predicting no change", "least_change_taken_as_resolved": "10%"}, "Young's modulus": {"bar": "unchecked", "least_change_taken_as_resolved": "22%"}}}, "atoms_in_the_cell": {"N": 24, "Zr": 73}, "density_g_per_cm3": 6.436, "youngs_modulus_gpa": 111.407, "mean_coordination": 10.948, "mean_bond_length_angstrom": 2.973, "formation_energy_ev_per_atom": -0.773, "bulk_modulus_gpa": 109.271, "shear_modulus_gpa": 41.88, "failures": [], "structure_from_the_learned_potential": {"cubic_cell_side_angstrom": 12.167, "positions_angstrom": {"N": [[3.013, 0.472, 1.759], [9.216, 4.685, 10.29], [9.15, 3.049, 6.706], [6.642, 1.451, 3.773], [5.271, 1.929, 0.847], [7.053, 9.48, 9.327], [10.454, 2.585, 3.625], [1.046, 8.751, 11.038], [0.018, 12.002, 9.182], [3.509, 8.656, 4.887], [11.621, 10.669, 5.17], [2.573, 2.819, 3.904], [3.44, 10.754, 11.327], [7.566, 6.986, 5.991], [10.222, 5.444, 1.148], [10.267, 6.444, 4.839], [8.853, 9.632, 2.259], [2.108, 7.081, 0.908], [9.077, 0.638, 11.706], [5.994, 4.943, 0.816], [2.149, 5.037, 6.158], [0.223, 6.832, 7.443], [7.585, 7.331, 0.647], [1.368, 9.31, 6.648]], "Zr": [[8.429, 2.384, 4.634], [2.59, 0.553, 3.967], [9.824, 4.835, 3.161], [1.592, 3.259, 11.544], [5.648, 10.385, 10.95], [9.049, 1.01, 7.674], [2.23, 7.255, 6.082], [1.878, 2.86, 5.983], [3.466, 9.93, 6.711], [9.455, 10.895, 5.935], [11.928, 7.324, 3.664], [11.119, 2.662, 5.86], [5.251, 0.391, 2.502], [8.351, 11.302, 10.041], [0.766, 8.879, 1.185], [5.532, 3.472, 11.426], [6.331, 6.431, 2.397], [9.075, 5.357, 6.299], [0.969, 6.478, 11.188], [4.88, 2.621, 4.721], [8.244, 8.273, 7.626], [6.981, 0.593, 0.177], [8.637, 7.913, 4.358], [8.423, 2.515, 10.596], [9.689, 7.643, 1.308], [3.603, 11.394, 9.185], [0.432, 5.665, 1.682], [10.277, 3.657, 8.608], [3.734, 0.771, 11.772], [3.184, 8.488, 11.47], [11.318, 0.427, 4.013], [5.775, 6.764, 11.594], [6.88, 9.313, 1.414], [10.973, 0.916, 10.733], [5.211, 8.172, 8.861], [6.039, 1.036, 9.19], [1.198, 10.941, 10.774], [10.599, 6.583, 8.894], [3.378, 10.539, 1.42], [3.014, 4.969, 4.077], [3.342, 2.636, 1.878], [11.435, 8.51, 6.243], [4.216, 4.885, 7.019], [3.566, 5.469, 0.748], [0.415, 2.992, 3.093], [6.479, 5.166, 5.06], [8.101, 11.625, 3.173], [6.421, 10.61, 7.641], [12.103, 5.383, 5.683], [5.478, 7.703, 5.831], [3.251, 7.72, 2.821], [6.391, 0.278, 5.581], [7.396, 5.41, 9.231], [1.518, 9.842, 4.361], [3.6, 2.829, 9.171], [0.907, 1.728, 8.808], [8.067, 8.232, 10.753], [11.032, 8.778, 10.935], [1.181, 4.978, 8.354], [10.918, 4.304, 11.639], [3.69, 0.796, 6.883], [9.729, 1.829, 1.51], [0.592, 11.393, 6.945], [9.757, 10.933, 0.585], [3.571, 5.864, 9.744], [0.779, 0.295, 1.316], [5.079, 9.98, 4.074], [8.205, 5.205, 0.129], [10.736, 9.893, 3.311], [6.987, 3.122, 7.319], [10.696, 10.473, 8.78], [6.597, 3.175, 2.132], [1.25, 8.374, 8.753]]}}, "structure_relaxed_by_dft": {"cubic_cell_side_angstrom": 12.175, "positions_angstrom": {"N": [[3.01, 0.516, 1.715], [9.25, 4.703, 10.22], [9.167, 3.02, 6.68], [6.666, 1.431, 3.742], [5.272, 1.961, 0.809], [7.079, 9.499, 9.401], [10.434, 2.648, 3.573], [1.025, 8.759, 11.063], [12.162, 12.035, 9.126], [3.483, 8.67, 4.932], [11.659, 10.725, 5.121], [2.568, 2.835, 3.93], [3.448, 10.768, 11.306], [7.585, 7.027, 5.989], [10.282, 5.032, 1.123], [10.341, 6.528, 4.934], [8.815, 9.61, 2.312], [2.121, 7.133, 0.991], [9.121, 0.684, 11.698], [6.01, 4.917, 0.827], [2.151, 5.017, 6.188], [0.183, 6.802, 7.448], [7.601, 7.284, 0.688], [1.309, 9.286, 6.67]], "Zr": [[8.416, 2.462, 4.585], [2.544, 0.584, 3.875], [9.788, 4.93, 3.213], [1.687, 3.346, 11.603], [5.672, 10.38, 11.047], [8.89, 0.954, 7.615], [2.178, 7.222, 6.048], [1.893, 2.839, 6.04], [3.406, 9.772, 6.905], [9.564, 10.944, 5.889], [11.989, 7.288, 3.62], [11.107, 2.618, 5.815], [5.27, 0.344, 2.444], [8.332, 11.318, 10.117], [0.778, 8.929, 1.218], [5.53, 3.526, 11.399], [6.453, 6.294, 2.446], [9.092, 5.364, 6.299], [0.966, 6.476, 11.22], [4.83, 2.559, 4.73], [8.233, 8.233, 7.652], [7.037, 0.7, 0.194], [8.689, 7.92, 4.375], [8.447, 2.487, 10.52], [9.655, 7.651, 1.358], [3.711, 11.509, 9.213], [0.382, 5.577, 1.574], [10.287, 3.629, 8.552], [3.717, 0.83, 11.752], [3.161, 8.503, 11.45], [11.327, 0.449, 3.877], [5.77, 6.8, 11.632], [6.831, 9.249, 1.555], [10.999, 0.918, 10.659], [5.342, 8.123, 8.923], [6.113, 1.068, 9.189], [1.221, 10.93, 10.747], [10.523, 6.547, 8.947], [3.312, 10.604, 1.393], [3.061, 4.953, 4.112], [3.359, 2.681, 1.862], [11.386, 8.463, 6.231], [4.191, 4.917, 7.098], [3.594, 5.547, 0.724], [0.457, 3.033, 3.143], [6.42, 5.18, 5.169], [8.115, 11.678, 3.166], [6.402, 10.629, 7.73], [12.116, 5.359, 5.647], [5.483, 7.754, 5.783], [3.315, 7.759, 2.871], [6.466, 0.269, 5.534], [7.37, 5.404, 9.262], [1.48, 9.845, 4.406], [3.678, 2.833, 9.061], [1.245, 1.547, 8.971], [8.058, 8.202, 10.812], [11.051, 8.805, 11.0], [1.107, 4.972, 8.364], [10.989, 4.242, 11.443], [3.705, 0.65, 6.804], [9.788, 2.047, 1.434], [0.584, 11.384, 6.98], [9.73, 11.016, 0.638], [3.474, 5.924, 9.793], [0.75, 0.461, 1.206], [4.854, 10.168, 4.192], [8.249, 5.126, 0.115], [10.744, 9.876, 3.309], [7.01, 3.16, 7.243], [10.618, 10.51, 8.741], [6.558, 3.157, 2.163], [1.124, 8.326, 8.781]]}}, "run_times": ["tight r²SCAN relaxation in our DFT code, 4 runs (97 to 103 atoms): 31 to 96 s each on 16 vCPUs (AMD EPYC, Intel Xeon).", "r²SCAN relaxations in our DFT code at a strain of each sign, 19 runs (97 to 103 atoms): 55 to 188 s each on 16 vCPUs (AMD EPYC, Intel Xeon)."]}